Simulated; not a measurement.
{"formula": "Tl3Mg2SbS6", "space_group": "C2/m", "property": "band gap", "method": {"name": "HSE06, without phonons or spin–orbit coupling, but for the values that name the coupling", "program": "dft", "known_error": "In our tests on 27 semiconductors to which it gave under 1 eV, HSE06 missed the measured gap by 0.2 eV on average."}, "notes": ["The change that spin–orbit coupling makes to the gap is from HSE06 made self-consistent with it.", "Coordinates of k are in the reciprocal axes of the conventional cell."], "values": {"band_gap_eV": 0.55, "gap_type": "indirect", "valence_top_at": "zone-boundary point k = (0, 0, 0.5)", "conduction_bottom_at": "zone-boundary point k = (0, 1, 0.5)", "least_direct_gap_eV": 0.62, "least_direct_gap_at": "zone-boundary point k = (0, 0, 0.5)", "band_gap_with_spin_orbit_eV": 0.52, "least_direct_gap_with_spin_orbit_eV": 0.58}, "structure": {"cell": {"a": 6.595, "b": 11.396, "c": 7.736, "beta": 106.19}, "sites": [["Tl", "2a", 0, 0, 0], ["Tl", "4g", 0, 0.3273, 0], ["Mg", "4h", 0, 0.1666, 0.5], ["Sb", "2d", 0, 0.5, 0.5], ["S", "4i", 0.2439, 0, 0.6951], ["S", "8j", 0.223, 0.3402, 0.6848]], "relaxed_in": "r²SCAN", "starting_structure": "a calculated one from the Alexandria database"}, "ground_state": {"method": "r²SCAN", "program": "dft", "energy_above_hull_meV_per_atom": 38, "band_gap_eV": 0.19, "band_gap_with_spin_orbit_eV": 0.16, "magnetic_order": "none"}, "notes_on_the_results": {"notes": ["The coupling changes the ground state's gap by at most a third, and on average narrows its direct gaps by under a third of the least one, so the bands are taken not to be inverted by it."]}, "run_times": {"this_property": ["HSE06 single point with band energies, 6 runs (12 atoms): from 13 s (18 k-points, bands at 3 k-points) to 48 s (63 k-points, bands at 4 k-points) on 16 vCPUs (Intel Xeon), summing to 2.9 min.", "HSE06+SOC single point with band energies, 2 runs (12 atoms, 36 k-points): 1.7 min (bands at 2 k-points) and 2.3 min (bands at 5 k-points) on 32 vCPUs (Intel Xeon).", "Together these used 2.9 vCPU-hours."]}}